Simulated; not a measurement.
{"formula": "CuNiF2", "space_group": "R-3m", "property": "relaxed structure and formation energy", "method": {"name": "r²SCAN+U+rVV10 (U = 2.4 eV on Ni)", "program": "dft", "known_error": "On oxides and halides with a U in our tests, it missed measured formation enthalpies by 0.03 eV per atom and volumes by 2% on average; but in 131 F-rich crystals, r²SCAN+rVV10, mostly without a U, made every volume smaller than the measured one, by 6% on average. Its competing phases and elements may have used any of our builds. Put on one zero, their energies agreed within 0.13 meV per atom in nine of ten, but about one magnetic run in fifty ended in another state."}, "notes": ["A learned potential took the relaxation's first steps, and DFT finished it. No distortion of lower symmetry was looked for, except any that an order of spins or orbitals brings, so the crystal may be unstable against one.", "The hull is built from a list of measured and predicted phases of these elements, in the same method. Most of those were relaxed by a learned potential and then loosely by DFT, which in a few left the potential's cell as it was.", "The energies of the metals with a U, and of O₂, F₂ and Cl₂, each have a shift that is fitted to measured formation enthalpies.", "In our tests on fluorides of Cr and Co, the method favoured the metal's higher valence by about 0.2 eV per metal atom, which bears on the energy above the hull.", "The states at the Fermi level are averaged over about 0.1 eV.", "The formation energy is relative to fcc Cu, Ni's fitted energy and F₂'s fitted energy.", "Our list of phases has no other structure of this formula, so none was compared.", "r²SCAN+U+rVV10 can choose the wrong magnetic order, or give one to a crystal that really has none."], "caution": "Some of these results are doubtful; see the notes after them.", "values": {"formation_energy_eV_per_atom": -1.192, "energy_above_hull_meV_per_atom": 529, "band_gap_eV": 0.0, "states_at_fermi_level_per_eV_per_atom": 0.09, "unenhanced_sommerfeld_coefficient_mJ_per_K2_per_mol_of_atoms": 0.2, "density_g_per_cm3": 4.8, "volume_Å3_per_atom": 13.84, "magnetic_order": "ferromagnetic", "kind_of_order_is_decided_in_this_method": false, "net_moment_μB_per_formula_unit": 2.0, "dimensions_of_bonding": 3, "is_polar": false, "nearest_neighbours_Å": {"Ni–F": 1.98, "Cu–F": 2.83}, "neighbours": {"Cu": "2 F at 2.83 Å and 6 Cu at 2.86 Å", "Ni": "6 F at 1.98 Å [NiF₆ octahedron]", "F": "3 Ni at 1.98 Å and 1 Cu at 2.83 Å"}, "shortest_distances_of_other_pairs_Å": {"Ni–Ni": 2.86}, "lowest_mixture_of_other_formulas": [{"formula": "NiF2", "space_group": "P4_2/mnm", "share_of_atoms": 0.75, "formation_energy_eV_per_atom": -2.294, "structure_is_from": "the Materials Project"}, {"formula": "Cu", "share_of_atoms": 0.25}], "energy_above_that_mixture_meV_per_atom": 529}, "structure": {"cell": {"a": 2.858, "c": 23.478}, "sites": [["Cu", "3a", 0, 0, 0], ["Ni", "3b", 0, 0, 0.5], ["F", "6c", 0, 0, 0.1203]], "relaxed_in": "r²SCAN+U+rVV10 (U = 2.4 eV on Ni)", "before_relaxation": {"source": "a calculated one from the Alexandria database", "space_group": "R-3m", "cell": {"a": 2.91, "c": 24.624}, "sites": [["Cu", "3a", 0, 0, 0], ["Ni", "3b", 0, 0, 0.5], ["F", "6c", 0, 0, 0.1227]]}}, "notes_on_the_results": {"notes": ["Another state ties with parallel spins, which are shown by convention.", "Through its 6 F, Ni shares edges with 6 Ni. That count leaves out Cu.", "The magnetic order is undecided, since the lowest states are too close to rank with confidence.", "Occupations of the d shells' natural orbitals, out of 1 for each spin, with U = 2.4 eV on Ni: Ni, majority 1.00 × 5 and minority 1.00 × 3, 0.12 × 2.", "The electrons with a U may settle in several states, and this is the lowest that a search found in this cell.", "Its electrons could fill whole bands, but these overlap the next by at least 1.88 eV.", "The crystal comes out as a metal with its U, which suits insulators: a U favours moments, and an order of charges or orbitals that would open a gap can be missed."]}, "run_times": {"relaxation_and_ground_state": ["The learned potential PET-OMat, first guess at the structure, which DFT may not use (4 atoms): 13 s on 4 vCPUs (AMD EPYC).", "r²SCAN+U+rVV10 single point, 12 runs: from 6 s (4 atoms, 432 k-points, light settings) to 13 s (8 atoms, 216 k-points, spin-polarised, light settings) on 4 vCPUs, summing to 1.8 min.", "r²SCAN+U+rVV10 single point, 6 runs (16 atoms, spin-polarised, light settings): from 9 s (100 k-points) to 41 s (400 k-points) on 16 vCPUs (AMD EPYC), summing to 1.8 min.", "r²SCAN+U+rVV10 search for the lowest filling of the orbitals, 2 runs (4 atoms, spin-polarised, light settings): 9 s (49 k-points) and 9 s (50 k-points) on 4 vCPUs.", "r²SCAN+U+rVV10 relaxation, 6 runs (spin-polarised): from 9 s (4 atoms, 784 k-points, 7 steps) to 1.9 min (16 atoms, 1,568 k-points, 5 steps) on 16 vCPUs (AMD EPYC), summing to 4.4 min.", "r²SCAN+U+rVV10 single point with band energies (4 atoms, 6,272 k-points, bands at 438 k-points, spin-polarised): 16 s on 16 vCPUs (AMD EPYC).", "Together these used 1.9 vCPU-hours."]}}